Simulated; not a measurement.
{"series": "A dangling bond takes a halogen from a molecule (the etchant: F₂; the atom's end groups: none; the atom's bonds to the solid: 3)", "what_changes": "the surface and its site", "about": "These values are gathered from the members' own records, and the series may have further members that aren't given here. A pair of members is compared in the methods that have both. The methods disagree on it if two put it in opposite orders, each by more than any stated margin, and it's otherwise too close to tell if one is within that margin. Signs are counted likewise. A percentage is null where the mean size is within the margin. Agreement between methods doesn't show that they're right.", "quantities": [{"quantity": "the reaction energy, in eV", "methods_and_checks": [{"for": ["4H-SiC(0001), with one H on each top Si atom; site 1; (*C)₃Si", "Si(111), with one H on each top Si atom; site 1; (*Si)₃Si", "Si₀.₅Ge₀.₅(100)-(2×1), with one H on each dimer atom; site 1; (*Ge)₂(*SiH)Ge"], "about": "Plane-wave PAW DFT on slabs in VASP 6.6.1, with no zero-point terms. A learned potential proposed the structures, r²SCAN+rVV10 converged them, and any other method is a single point on those. For five abstractions of H from silanes and germane by H or Br atoms in the gas, whose measured activation energies are 0.03 to 0.22 eV, r²SCAN+rVV10 and HSE06-D3(BJ) gave no barrier, and CCSD(T) on r²SCAN+rVV10's paths was 67% too low, so all missed our mark. These checks, and any counts of repeated searches, are from calculations in our DFT code, another code. The quickest 26 of 28 steps that were searched afresh in both codes had the same sort of outcome, though in one a search found only a part of the path. Their r²SCAN+rVV10 barriers and other energies differed by a mean 0.018 eV (under 2%), and by at most 0.05 eV but for two reaction energies (0.13 and 0.28 eV), whose searches probably found different products. The other 2 weren't compared. RPBE has no dispersion term, so can put a state that dispersion binds, as it does a large adsorbed molecule, far too high. The methods' agreement is therefore also counted without it."}, {"for": ["Ge(100)-(2×1), with one H on each dimer atom; site 1; (*Ge)₂(*GeH)Ge", "Ge(110), with one H on each top Ge atom; site 1; (*Ge)(*GeH)₂Ge", "Si(100)-(2×1), with one H on each dimer atom; site 1; (*Si)₂(*SiH)Si", "Si(110), with one H on each top Si atom; site 1; (*Si)(*SiH)₂Si"], "about": "Plane-wave PAW DFT on slabs in VASP 6.6.1, with no zero-point terms. A learned potential proposed the structures, r²SCAN+rVV10 converged them, and any other method is a single point on those. For five abstractions of H from silanes and germane by H or Br atoms in the gas, whose measured activation energies are 0.03 to 0.22 eV, r²SCAN+rVV10 and HSE06-D3(BJ) gave no barrier, and CCSD(T) on r²SCAN+rVV10's paths was 67% too low, so all missed our mark. These checks, and any counts of repeated searches, are from calculations in our DFT code, another code. The quickest 26 of 28 steps that were searched afresh in both codes had the same sort of outcome, though in one a search found only a part of the path. Their r²SCAN+rVV10 barriers and other energies differed by a mean 0.018 eV (under 2%), and by at most 0.05 eV but for two reaction energies (0.13 and 0.28 eV), whose searches probably found different products. The other 2 weren't compared. RPBE has no dispersion term, so can put a state that dispersion binds, as it does a large adsorbed molecule, far too high. The methods' agreement is therefore also counted without it. A value “on a cluster” is a hybrid's on the slab, corrected to the named method on a cluster that is cut from it, and so isn't independent of that hybrid's."}], "members": [{"member": "4H-SiC(0001), with one H on each top Si atom; site 1; (*C)₃Si", "note": "Its own record lists a doubt.", "r²SCAN+rVV10": -4.99, "HSE06-D3(BJ)": -5.04, "rev-vdW-DF2": -4.41, "RPBE": -4.3}, {"member": "Ge(100)-(2×1), with one H on each dimer atom; site 1; (*Ge)₂(*GeH)Ge", "note": "Its own record lists a doubt.", "r²SCAN+rVV10": -3.2, "HSE06-D3(BJ)": -3.23, "rev-vdW-DF2": -2.69, "RPBE": -2.72, "ωB97M-V on a cluster": -3.31}, {"member": "Ge(110), with one H on each top Ge atom; site 1; (*Ge)(*GeH)₂Ge", "note": "Its own record lists a doubt.", "r²SCAN+rVV10": -3.23, "HSE06-D3(BJ)": -3.27, "rev-vdW-DF2": -2.72, "RPBE": -2.72, "ωB97M-V on a cluster": -3.34}, {"member": "Si(100)-(2×1), with one H on each dimer atom; site 1; (*Si)₂(*SiH)Si", "note": "Its own record lists a doubt.", "r²SCAN+rVV10": -4.16, "HSE06-D3(BJ)": -4.17, "rev-vdW-DF2": -3.66, "RPBE": -3.66, "ωB97M-V on a cluster": -4.35}, {"member": "Si(110), with one H on each top Si atom; site 1; (*Si)(*SiH)₂Si", "note": "Its own record lists a doubt.", "r²SCAN+rVV10": -4.15, "HSE06-D3(BJ)": -4.15, "rev-vdW-DF2": -3.66, "RPBE": -3.62, "ωB97M-V on a cluster": -4.32}, {"member": "Si(111), with one H on each top Si atom; site 1; (*Si)₃Si", "note": "Its own record lists a doubt.", "r²SCAN+rVV10": -4.16, "HSE06-D3(BJ)": -4.15, "rev-vdW-DF2": -3.67, "RPBE": -3.64}, {"member": "Si₀.₅Ge₀.₅(100)-(2×1), with one H on each dimer atom; site 1; (*Ge)₂(*SiH)Ge", "note": "Its own record lists a doubt.", "r²SCAN+rVV10": -3.21, "HSE06-D3(BJ)": -3.24, "rev-vdW-DF2": -2.71, "RPBE": -2.74}], "agreement": {"margin": 0.03, "all methods but RPBE and ωB97M-V on a cluster": {"on_each_member's_sign": {"agree": 7, "disagree": 0}, "on_each_pair's_order": {"agree": 15, "disagree": 0, "too_close_to_tell": 6}}, "all methods": {"on_each_member's_sign": {"agree": 7, "disagree": 0}, "on_each_pair's_order": {"agree": 15, "disagree": 0, "too_close_to_tell": 6}}, "HSE06-D3(BJ) against r²SCAN+rVV10": {"on_each_member's_sign": {"agree": 7, "disagree": 0}, "on_each_pair's_order": {"agree": 15, "disagree": 0, "too_close_to_tell": 6}, "mean_difference": -0.0214, "mean_absolute_difference_as_percent_of_the_mean_size": 0.6, "mean_absolute_difference_in_changes_between_members_as_percent_of_their_mean_size": 3.4}, "rev-vdW-DF2 against r²SCAN+rVV10": {"on_each_member's_sign": {"agree": 7, "disagree": 0}, "on_each_pair's_order": {"agree": 15, "disagree": 0, "too_close_to_tell": 6}, "mean_difference": 0.511, "mean_absolute_difference_as_percent_of_the_mean_size": 13.2, "mean_absolute_difference_in_changes_between_members_as_percent_of_their_mean_size": 3.9}, "RPBE against r²SCAN+rVV10": {"on_each_member's_sign": {"agree": 7, "disagree": 0}, "on_each_pair's_order": {"agree": 15, "disagree": 0, "too_close_to_tell": 6}, "mean_difference": 0.529, "mean_absolute_difference_as_percent_of_the_mean_size": 13.7, "mean_absolute_difference_in_changes_between_members_as_percent_of_their_mean_size": 9.5}, "ωB97M-V on a cluster against r²SCAN+rVV10": {"on_each_member's_sign": {"agree": 4, "disagree": 0}, "on_each_pair's_order": {"agree": 4, "disagree": 0, "too_close_to_tell": 2}, "mean_difference": -0.145, "mean_absolute_difference_as_percent_of_the_mean_size": 3.9, "mean_absolute_difference_in_changes_between_members_as_percent_of_their_mean_size": 7.9}}}]}